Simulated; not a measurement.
{"material": "amorphous Ta₀.₆Zr₀.₄O₂.₃ on 4H-SiC", "family": "amorphous insulators on GaN and silicon carbide", "design": {"channel": "4H-SiC", "host": "Ta", "guest": "Zr", "share": 0.4, "nitrogen": 0}, "what": "one periodic stack of amorphous Ta₀.₆Zr₀.₄O₂.₃ and 4H-SiC(0001), with two interfaces", "formula": "Ta18Zr12C120H24O81Si120", "method": "Quenched from the melt with the learned potential PET-MAD, and partly relaxed in r²SCAN with the channel's inner planes held. The barriers use this stack's line-up, HSE06 edges for the channel, and dielectric-dependent PBE0 edges for the vibrating glass. The channel is two mirrored halves, whose backs are capped with hydrogen and face each other across a gap.", "check_against_measurements": {"summary": "Barriers for holes were compared with 18 photoemission values from three groups, mostly of simple oxides on GaN. A change of insulator within one group's values was 0.63 eV off, against 1.03 eV for predicting no change, but among the metal oxides alone it was hardly better than predicting no change. Barriers for electrons failed the same check (1.6 eV off, no better than no change), and oxynitrides, the interface's own dipole and the other properties are unchecked.", "properties": {"barrier for holes": {"bar": "missed, with an error in a change of 0.63 eV, where 0.5 was allowed and predicting no change gives 1.03", "least_change_taken_as_resolved": "0.65 eV"}}, "failed": {"barrier for electrons": "an error in a change of 1.63 eV, against a bar of 0.50 and 1.60 for predicting no change"}}, "known_limit": "Against 12 measured cases on GaN and SiC, ten of this method's conduction edges were within about 0.8 eV, as often high as low. MgO's was about 3 eV too low, and that of an oxide of Al and Ti 1.5 eV too high. So a change in the barrier for electrons between insulators was no better than predicting none.", "caveats": ["By our own rule, a cell is partly crystallised if its cations' strongest Bragg peak is over half a perfect crystal's. Glassy ones have 0.15 to 0.4 of it, and some lie between.", "The hybrid's gaps of these glasses can miss those of real films by about 2 eV either way. Silica's is 9.9 eV against a measured 8.9 (Afanas'ev and Stesmans, 2000), and MgO's barriers on GaN are 2.3 eV for holes and 0.1 for electrons, against a measured 1.2 and 2.8 (Supardan and colleagues, 2019)."], "quench_ps": 13.8, "partly_crystallised": false, "strongest_bragg_peak_of_the_cations": 0.272, "barriers_ev": {"electrons": 0.461, "holes": 1.889}, "r2scan_gap_at_one_k_point_ev": 2.657, "largest_force_left_ev_angstrom": 0.103, "structure_from_learned_potential": {"lattice_angstrom": [[9.228, 5.328, 0.0], [-9.228, 5.328, 0.0], [0.0, 0.0, 47.44]], "sites_fractional": [["Si", 0.9948, 0.4972, 0.5776], ["Si", 0.1613, 0.8323, 0.5781], ["Si", 0.9956, 0.9996, 0.5786], ["Si", 0.163, 0.3352, 0.5788], ["Si", 0.337, 0.67, 0.5791], ["Si", 0.3292, 0.168, 0.5757], ["Si", 0.4988, 0.5049, 0.5779], ["Si", 0.6673, 0.8355, 0.5766], ["Si", 0.4952, 0.0047, 0.5787], ["Si", 0.6625, 0.3343, 0.5769], ["Si", 0.8293, 0.6658, 0.578], ["Si", 0.8319, 0.1657, 0.5778], ["C", 0.1662, 0.6663, 0.566], ["C", 0.3285, 0.999, 0.564], ["C", 0.161, 0.1674, 0.565], ["C", 0.3309, 0.501, 0.5653], ["C", 0.4997, 0.838, 0.5652], ["C", 0.4974, 0.337, 0.5639], ["C", 0.665, 0.668, 0.5639], ["C", 0.8326, 0.0011, 0.5641], ["C", 0.6651, 0.1675, 0.5651], ["C", 0.8307, 0.5007, 0.5643], ["C", 0.9959, 0.8334, 0.5649], ["C", 0.9972, 0.3324, 0.5642], ["Si", 0.1669, 0.6666, 0.5253], ["Si", 0.3324, 0.9993, 0.5245], ["Si", 0.165, 0.1667, 0.5248], ["Si", 0.3328, 0.5, 0.5251], ["Si", 0.4997, 0.8343, 0.525], ["Si", 0.4997, 0.3345, 0.5244], ["Si", 0.6664, 0.6667, 0.5245], ["Si", 0.8335, 0.0003, 0.5245], ["Si", 0.6665, 0.1666, 0.5249], ["Si", 0.8329, 0.5002, 0.5246], ["Si", 0.9991, 0.8334, 0.5249], ["Si", 0.9995, 0.3329, 0.5247], ["C", 0.1667, 0.5, 0.5114], ["C", 0.3333, 0.8333, 0.5114], ["C", 0.1667, 1.0, 0.5114], ["C", 0.3333, 0.3333, 0.5114], ["C", 0.5, 0.6667, 0.5114], ["C", 0.5, 0.1667, 0.5114], ["C", 0.6667, 0.5, 0.5114], ["C", 0.8333, 0.8333, 0.5114], ["C", 0.6667, 1.0, 0.5114], ["C", 0.8333, 0.3333, 0.5114], ["C", 0.0, 0.6667, 0.5114], ["C", 0.0, 0.1667, 0.5114], ["Si", 0.1667, 0.5, 0.4715], ["Si", 0.3333, 0.8333, 0.4715], ["Si", 0.1667, 1.0, 0.4715], ["Si", 0.3333, 0.3333, 0.4715], ["Si", 0.5, 0.6667, 0.4715], ["Si", 0.5, 0.1667, 0.4715], ["Si", 0.6667, 0.5, 0.4715], ["Si", 0.8333, 0.8333, 0.4715], ["Si", 0.6667, 1.0, 0.4715], ["Si", 0.8333, 0.3333, 0.4715], ["Si", 0.0, 0.6667, 0.4715], ["Si", 0.0, 0.1667, 0.4715], ["C", 0.1667, 0.6667, 0.4582], ["C", 0.3333, 0.0, 0.4582], ["C", 0.1667, 0.1667, 0.4582], ["C", 0.3333, 0.5, 0.4582], ["C", 0.5, 0.8333, 0.4582], ["C", 0.5, 0.3333, 0.4582], ["C", 0.6667, 0.6667, 0.4582], ["C", 0.8333, 0.0, 0.4582], ["C", 0.6667, 0.1667, 0.4582], ["C", 0.8333, 0.5, 0.4582], ["C", 0.0, 0.8333, 0.4582], ["C", 0.0, 0.3333, 0.4582], ["Si", 0.1667, 0.6667, 0.4184], ["Si", 0.3333, 0.0, 0.4184], ["Si", 0.1667, 0.1667, 0.4184], ["Si", 0.3333, 0.5, 0.4184], ["Si", 0.5, 0.8333, 0.4184], ["Si", 0.5, 0.3333, 0.4184], ["Si", 0.6667, 0.6667, 0.4184], ["Si", 0.8333, 0.0, 0.4184], ["Si", 0.6667, 0.1667, 0.4184], ["Si", 0.8333, 0.5, 0.4184], ["Si", 0.0, 0.8333, 0.4184], ["Si", 0.0, 0.3333, 0.4184], ["C", 1.0, 0.5, 0.4053], ["C", 0.1667, 0.8333, 0.4053], ["C", 0.0, 0.0, 0.4053], ["C", 0.1667, 0.3333, 0.4053], ["C", 0.3333, 0.6667, 0.4053], ["C", 0.3333, 0.1667, 0.4053], ["C", 0.5, 0.5, 0.4053], ["C", 0.6667, 0.8333, 0.4053], ["C", 0.5, 1.0, 0.4053], ["C", 0.6667, 0.3333, 0.4053], ["C", 0.8333, 0.6667, 0.4053], ["C", 0.8333, 0.1667, 0.4053], ["Si", 1.0, 0.5, 0.3654], ["Si", 0.1667, 0.8333, 0.3654], ["Si", 0.0, 0.0, 0.3654], ["Si", 0.1667, 0.3333, 0.3654], ["Si", 0.3333, 0.6667, 0.3654], ["Si", 0.3333, 0.1667, 0.3654], ["Si", 0.5, 0.5, 0.3654], ["Si", 0.6667, 0.8333, 0.3654], ["Si", 0.5, 1.0, 0.3654], ["Si", 0.6667, 0.3333, 0.3654], ["Si", 0.8333, 0.6667, 0.3654], ["Si", 0.8333, 0.1667, 0.3654], ["C", 0.1667, 0.6667, 0.3521], ["C", 0.3333, 0.0, 0.3521], ["C", 0.1667, 0.1667, 0.3521], ["C", 0.3333, 0.5, 0.3521], ["C", 0.5, 0.8333, 0.3521], ["C", 0.5, 0.3333, 0.3521], ["C", 0.6667, 0.6667, 0.3521], ["C", 0.8333, 0.0, 0.3521], ["C", 0.6667, 0.1667, 0.3521], ["C", 0.8333, 0.5, 0.3521], ["C", 0.0, 0.8333, 0.3521], ["C", 0.0, 0.3333, 0.3521], ["H", 0.1667, 0.6667, 0.3295], ["H", 0.3333, 0.0, 0.3295], ["H", 0.1667, 0.1667, 0.3295], ["H", 0.3333, 0.5, 0.3295], ["H", 0.5, 0.8333, 0.3295], ["H", 0.5, 0.3333, 0.3295], ["H", 0.6667, 0.6667, 0.3295], ["H", 0.8333, 0.0, 0.3295], ["H", 0.6667, 0.1667, 0.3295], ["H", 0.8333, 0.5, 0.3295], ["H", 0.0, 0.8333, 0.3295], ["H", 0.0, 0.3333, 0.3295], ["Si", 0.9983, 0.4984, 0.9989], ["Si", 0.1635, 0.8359, 0.9999], ["Si", 1.0, 0.0044, 0.0008], ["Si", 0.1702, 0.3399, 0.9998], ["Si", 0.3346, 0.6691, 0.9996], ["Si", 0.3318, 0.1665, 0.0012], ["Si", 0.4994, 0.504, 0.0022], ["Si", 0.6709, 0.8383, 0.9994], ["Si", 0.4975, 0.9979, 0.9995], ["Si", 0.665, 0.3357, 0.9984], ["Si", 0.8305, 0.6674, 0.9992], ["Si", 0.8369, 0.1673, 0.9987], ["C", 0.1658, 0.6681, 0.0119], ["C", 0.333, 0.9999, 0.0136], ["C", 0.1669, 0.1709, 0.0134], ["C", 0.3332, 0.5035, 0.014], ["C", 0.5017, 0.8345, 0.0128], ["C", 0.4997, 0.3347, 0.0132], ["C", 0.6675, 0.6705, 0.0135], ["C", 0.8339, 0.0029, 0.0137], ["C", 0.6672, 0.168, 0.011], ["C", 0.8325, 0.5009, 0.0123], ["C", 0.9968, 0.8345, 0.013], ["C", 0.0006, 0.3339, 0.0129], ["Si", 0.1664, 0.6668, 0.0524], ["Si", 0.3334, 0.9997, 0.0531], ["Si", 0.1665, 0.1676, 0.0531], ["Si", 0.3329, 0.5006, 0.0534], ["Si", 0.5003, 0.8334, 0.0528], ["Si", 0.5003, 0.3334, 0.0531], ["Si", 0.6673, 0.6679, 0.0531], ["Si", 0.8334, 0.0006, 0.0531], ["Si", 0.667, 0.1671, 0.0522], ["Si", 0.8332, 0.5001, 0.0525], ["Si", 0.9991, 0.8332, 0.0529], ["Si", 1.0, 0.3331, 0.0527], ["C", 0.1667, 0.5, 0.0662], ["C", 0.3333, 0.8333, 0.0662], ["C", 0.1667, 1.0, 0.0662], ["C", 0.3333, 0.3333, 0.0662], ["C", 0.5, 0.6667, 0.0662], ["C", 0.5, 0.1667, 0.0662], ["C", 0.6667, 0.5, 0.0662], ["C", 0.8333, 0.8333, 0.0662], ["C", 0.6667, 1.0, 0.0662], ["C", 0.8333, 0.3333, 0.0662], ["C", 0.0, 0.6667, 0.0662], ["C", 0.0, 0.1667, 0.0662], ["Si", 0.1667, 0.5, 0.1061], ["Si", 0.3333, 0.8333, 0.1061], ["Si", 0.1667, 1.0, 0.1061], ["Si", 0.3333, 0.3333, 0.1061], ["Si", 0.5, 0.6667, 0.1061], ["Si", 0.5, 0.1667, 0.1061], ["Si", 0.6667, 0.5, 0.1061], ["Si", 0.8333, 0.8333, 0.1061], ["Si", 0.6667, 1.0, 0.1061], ["Si", 0.8333, 0.3333, 0.1061], ["Si", 0.0, 0.6667, 0.1061], ["Si", 0.0, 0.1667, 0.1061], ["C", 0.1667, 0.6667, 0.1194], ["C", 0.3333, 0.0, 0.1194], ["C", 0.1667, 0.1667, 0.1194], ["C", 0.3333, 0.5, 0.1194], ["C", 0.5, 0.8333, 0.1194], ["C", 0.5, 0.3333, 0.1194], ["C", 0.6667, 0.6667, 0.1194], ["C", 0.8333, 0.0, 0.1194], ["C", 0.6667, 0.1667, 0.1194], ["C", 0.8333, 0.5, 0.1194], ["C", 0.0, 0.8333, 0.1194], ["C", 0.0, 0.3333, 0.1194], ["Si", 0.1667, 0.6667, 0.1592], ["Si", 0.3333, 0.0, 0.1592], ["Si", 0.1667, 0.1667, 0.1592], ["Si", 0.3333, 0.5, 0.1592], ["Si", 0.5, 0.8333, 0.1592], ["Si", 0.5, 0.3333, 0.1592], ["Si", 0.6667, 0.6667, 0.1592], ["Si", 0.8333, 0.0, 0.1592], ["Si", 0.6667, 0.1667, 0.1592], ["Si", 0.8333, 0.5, 0.1592], ["Si", 0.0, 0.8333, 0.1592], ["Si", 0.0, 0.3333, 0.1592], ["C", 1.0, 0.5, 0.1724], ["C", 0.1667, 0.8333, 0.1724], ["C", 0.0, 0.0, 0.1724], ["C", 0.1667, 0.3333, 0.1724], ["C", 0.3333, 0.6667, 0.1724], ["C", 0.3333, 0.1667, 0.1724], ["C", 0.5, 0.5, 0.1724], ["C", 0.6667, 0.8333, 0.1724], ["C", 0.5, 1.0, 0.1724], ["C", 0.6667, 0.3333, 0.1724], ["C", 0.8333, 0.6667, 0.1724], ["C", 0.8333, 0.1667, 0.1724], ["Si", 1.0, 0.5, 0.2123], ["Si", 0.1667, 0.8333, 0.2123], ["Si", 0.0, 0.0, 0.2123], ["Si", 0.1667, 0.3333, 0.2123], ["Si", 0.3333, 0.6667, 0.2123], ["Si", 0.3333, 0.1667, 0.2123], ["Si", 0.5, 0.5, 0.2123], ["Si", 0.6667, 0.8333, 0.2123], ["Si", 0.5, 1.0, 0.2123], ["Si", 0.6667, 0.3333, 0.2123], ["Si", 0.8333, 0.6667, 0.2123], ["Si", 0.8333, 0.1667, 0.2123], ["C", 0.1667, 0.6667, 0.2256], ["C", 0.3333, 0.0, 0.2256], ["C", 0.1667, 0.1667, 0.2256], ["C", 0.3333, 0.5, 0.2256], ["C", 0.5, 0.8333, 0.2256], ["C", 0.5, 0.3333, 0.2256], ["C", 0.6667, 0.6667, 0.2256], ["C", 0.8333, 0.0, 0.2256], ["C", 0.6667, 0.1667, 0.2256], ["C", 0.8333, 0.5, 0.2256], ["C", 0.0, 0.8333, 0.2256], ["C", 0.0, 0.3333, 0.2256], ["H", 0.1667, 0.6667, 0.2481], ["H", 0.3333, 0.0, 0.2481], ["H", 0.1667, 0.1667, 0.2481], ["H", 0.3333, 0.5, 0.2481], ["H", 0.5, 0.8333, 0.2481], ["H", 0.5, 0.3333, 0.2481], ["H", 0.6667, 0.6667, 0.2481], ["H", 0.8333, 0.0, 0.2481], ["H", 0.6667, 0.1667, 0.2481], ["H", 0.8333, 0.5, 0.2481], ["H", 0.0, 0.8333, 0.2481], ["H", 0.0, 0.3333, 0.2481], ["O", 0.7449, 0.5372, 0.9004], ["O", 0.1972, 0.4373, 0.9142], ["O", 0.6457, 0.3346, 0.6111], ["O", 0.7202, 0.765, 0.7153], ["Zr", 0.6589, 0.5018, 0.9401], ["O", 0.5143, 0.5292, 0.6127], ["O", 0.8969, 0.1674, 0.6639], ["O", 0.2585, 0.5414, 0.7513], ["Ta", 0.1877, 0.0126, 0.9402], ["Zr", 0.9509, 0.5579, 0.692], ["Zr", 0.9354, 0.8742, 0.8795], ["O", 0.9268, 0.8307, 0.803], ["O", 0.426, 0.8891, 0.8831], ["Ta", 0.2464, 0.5192, 0.83], ["Ta", 0.9187, 0.84, 0.7127], ["O", 0.7518, 0.8468, 0.9039], ["O", 0.8912, 0.9055, 0.6627], ["O", 0.5624, 0.1258, 0.6676], ["O", 0.3205, 0.9722, 0.9214], ["O", 0.5964, 0.5366, 0.7565], ["O", 0.4974, 0.3265, 0.6527], ["O", 0.6949, 0.8581, 0.965], ["O", 0.6456, 0.999, 0.9188], ["O", 0.97, 0.0342, 0.7142], ["Ta", 0.4352, 0.1386, 0.6389], ["O", 0.473, 0.4684, 0.918], ["O", 0.4538, 0.3043, 0.8655], ["O", 0.1852, 0.3653, 0.9648], ["O", 0.9804, 0.4764, 0.6116], ["O", 0.1556, 0.8534, 0.9661], ["O", 0.6545, 0.3462, 0.9638], ["O", 0.8419, 0.6889, 0.8563], ["Ta", 0.9292, 0.5515, 0.8775], ["O", 0.8112, 0.4901, 0.6586], ["O", 0.1798, 0.8362, 0.8191], ["O", 0.9375, 0.2693, 0.7522], ["O", 0.8399, 0.1563, 0.6127], ["O", 0.4978, 0.5117, 0.9676], ["O", 0.07, 0.7694, 0.8836], ["Ta", 0.2495, 0.5435, 0.7053], ["O", 0.3269, 0.7674, 0.7063], ["O", 0.6182, 0.8758, 0.6578], ["Ta", 0.0649, 0.7931, 0.7833], ["Ta", 0.6259, 0.483, 0.8619], ["O", 0.3697, 0.519, 0.8028], ["O", 0.2319, 0.1788, 0.918], ["O", 0.5465, 0.6105, 0.8686], ["O", 0.4842, 0.0242, 0.6128], ["O", 0.004, 0.846, 0.748], ["O", 0.3689, 0.6788, 0.6133], ["O", 0.8086, 0.6555, 0.9646], ["O", 0.6918, 0.0722, 0.7148], ["O", 0.9905, 0.9169, 0.9214], ["O", 0.2578, 0.0263, 0.6576], ["Ta", 0.3564, 0.5239, 0.9381], ["O", 0.1301, 0.3456, 0.7038], ["O", 0.9391, 0.441, 0.9063], ["O", 0.0219, 0.7836, 0.6832], ["Ta", 0.6218, 0.197, 0.7033], ["O", 0.982, 0.991, 0.6139], ["Ta", 0.6147, 0.5449, 0.7181], ["Zr", 0.4693, 0.6246, 0.7665], ["O", 0.8547, 0.1621, 0.9638], ["O", 0.7545, 0.8782, 0.8498], ["O", 0.4581, 0.0805, 0.7282], ["O", 0.0951, 0.4645, 0.8051], ["O", 0.9439, 0.1506, 0.9155], ["O", 0.6387, 0.536, 0.8233], ["Zr", 0.0031, 0.3442, 0.9359], ["O", 0.817, 0.6526, 0.6127], ["O", 0.578, 0.357, 0.7086], ["O", 0.6252, 0.6153, 0.6616], ["O", 0.6786, 0.8387, 0.6112], ["O", 0.0929, 0.5141, 0.6692], ["Zr", 0.9132, 0.1872, 0.7136], ["O", 0.3437, 0.6662, 0.9649], ["O", 0.8275, 0.3375, 0.7025], ["O", 0.3612, 0.5925, 0.6684], ["Ta", 0.3919, 0.8852, 0.7372], ["O", 0.3739, 0.7149, 0.8438], ["Zr", 0.0163, 0.3604, 0.6391], ["O", 0.1058, 0.0516, 0.8647], ["Ta", 0.5026, 0.6814, 0.642], ["O", 0.4449, 0.7135, 0.9168], ["O", 0.7716, 0.419, 0.8558], ["O", 0.2091, 0.3735, 0.8554], ["Ta", 0.4551, 0.9011, 0.9279], ["O", 0.5045, 0.8262, 0.7555], ["Ta", 0.6681, 0.494, 0.638], ["Zr", 0.5694, 0.8006, 0.8775], ["O", 0.0034, 0.0152, 0.9659], ["O", 0.969, 0.5998, 0.7788], ["Ta", 0.8057, 0.9906, 0.6417], ["O", 0.2428, 0.8428, 0.7628], ["O", 0.4378, 0.5579, 0.7175], ["O", 0.3286, 0.1683, 0.6095], ["O", 0.0795, 0.5609, 0.7234], ["Ta", 0.8423, 0.9809, 0.9364], ["Zr", 0.2392, 0.7985, 0.8566], ["Zr", 0.0621, 0.8877, 0.644], ["O", 0.1534, 0.3417, 0.6135], ["Ta", 0.7468, 0.7455, 0.8209], ["O", 0.9921, 0.478, 0.9649], ["Zr", 0.0512, 0.4681, 0.7638], ["Zr", 0.2516, 0.2435, 0.8791], ["O", 0.4846, 0.9763, 0.9652], ["O", 0.8238, 0.6063, 0.7168], ["O", 0.1432, 0.8289, 0.6123], ["O", 0.0982, 0.5795, 0.856], ["O", 0.6306, 0.7596, 0.7948], ["O", 0.3165, 0.1524, 0.9671]]}, "structure_after_r2scan": {"lattice_angstrom": [[9.228, 5.328, 0.0], [-9.228, 5.328, 0.0], [0.0, 0.0, 47.44]], "sites_fractional": [["Si", 0.9969, 0.4962, 0.5776], ["Si", 0.1635, 0.8316, 0.5781], ["Si", 0.9984, 0.9989, 0.5782], ["Si", 0.1665, 0.3347, 0.5782], ["Si", 0.3396, 0.6695, 0.5791], ["Si", 0.3314, 0.167, 0.5763], ["Si", 0.5012, 0.5041, 0.5778], ["Si", 0.6699, 0.8344, 0.5762], ["Si", 0.4981, 0.004, 0.5786], ["Si", 0.6644, 0.3327, 0.5769], ["Si", 0.8312, 0.6642, 0.5773], ["Si", 0.8343, 0.1648, 0.5777], ["C", 0.1682, 0.6658, 0.5662], ["C", 0.3306, 0.9985, 0.5643], ["C", 0.1641, 0.1667, 0.565], ["C", 0.3336, 0.5009, 0.5651], ["C", 0.502, 0.8375, 0.5652], ["C", 0.4989, 0.3355, 0.5642], ["C", 0.6669, 0.667, 0.5637], ["C", 0.8348, 0.0005, 0.564], ["C", 0.6675, 0.1669, 0.565], ["C", 0.8324, 0.4989, 0.5641], ["C", 0.9981, 0.8325, 0.5648], ["C", 0.9995, 0.3318, 0.5642], ["Si", 0.1673, 0.6665, 0.5254], ["Si", 0.3327, 0.9992, 0.5247], ["Si", 0.1657, 0.1665, 0.5248], ["Si", 0.3333, 0.5001, 0.525], ["Si", 0.5, 0.8343, 0.525], ["Si", 0.4998, 0.3342, 0.5245], ["Si", 0.6666, 0.6664, 0.5243], ["Si", 0.8339, 0.0002, 0.5244], ["Si", 0.667, 0.1666, 0.5249], ["Si", 0.8331, 0.4996, 0.5245], ["Si", 0.9995, 0.8333, 0.5248], ["Si", 0.9998, 0.3328, 0.5246], ["C", 0.1667, 0.5, 0.5114], ["C", 0.3333, 0.8333, 0.5114], ["C", 0.1667, 1.0, 0.5114], ["C", 0.3333, 0.3333, 0.5114], ["C", 0.5, 0.6667, 0.5114], ["C", 0.5, 0.1667, 0.5114], ["C", 0.6667, 0.5, 0.5114], ["C", 0.8333, 0.8333, 0.5114], ["C", 0.6667, 1.0, 0.5114], ["C", 0.8333, 0.3333, 0.5114], ["C", 0.0, 0.6667, 0.5114], ["C", 0.0, 0.1667, 0.5114], ["Si", 0.1667, 0.5, 0.4715], ["Si", 0.3333, 0.8333, 0.4715], ["Si", 0.1667, 1.0, 0.4715], ["Si", 0.3333, 0.3333, 0.4715], ["Si", 0.5, 0.6667, 0.4715], ["Si", 0.5, 0.1667, 0.4715], ["Si", 0.6667, 0.5, 0.4715], ["Si", 0.8333, 0.8333, 0.4715], ["Si", 0.6667, 1.0, 0.4715], ["Si", 0.8333, 0.3333, 0.4715], ["Si", 0.0, 0.6667, 0.4715], ["Si", 0.0, 0.1667, 0.4715], ["C", 0.1667, 0.6667, 0.4582], ["C", 0.3333, 0.0, 0.4582], ["C", 0.1667, 0.1667, 0.4582], ["C", 0.3333, 0.5, 0.4582], ["C", 0.5, 0.8333, 0.4582], ["C", 0.5, 0.3333, 0.4582], ["C", 0.6667, 0.6667, 0.4582], ["C", 0.8333, 0.0, 0.4582], ["C", 0.6667, 0.1667, 0.4582], ["C", 0.8333, 0.5, 0.4582], ["C", 0.0, 0.8333, 0.4582], ["C", 0.0, 0.3333, 0.4582], ["Si", 0.1667, 0.6667, 0.4184], ["Si", 0.3333, 0.0, 0.4184], ["Si", 0.1667, 0.1667, 0.4184], ["Si", 0.3333, 0.5, 0.4184], ["Si", 0.5, 0.8333, 0.4184], ["Si", 0.5, 0.3333, 0.4184], ["Si", 0.6667, 0.6667, 0.4184], ["Si", 0.8333, 0.0, 0.4184], ["Si", 0.6667, 0.1667, 0.4184], ["Si", 0.8333, 0.5, 0.4184], ["Si", 0.0, 0.8333, 0.4184], ["Si", 0.0, 0.3333, 0.4184], ["C", 1.0, 0.5, 0.4053], ["C", 0.1667, 0.8333, 0.4053], ["C", 0.0, 0.0, 0.4053], ["C", 0.1667, 0.3333, 0.4053], ["C", 0.3333, 0.6667, 0.4053], ["C", 0.3333, 0.1667, 0.4053], ["C", 0.5, 0.5, 0.4053], ["C", 0.6667, 0.8333, 0.4053], ["C", 0.5, 1.0, 0.4053], ["C", 0.6667, 0.3333, 0.4053], ["C", 0.8333, 0.6667, 0.4053], ["C", 0.8333, 0.1667, 0.4053], ["Si", 1.0, 0.5, 0.3654], ["Si", 0.1667, 0.8333, 0.3654], ["Si", 0.0, 0.0, 0.3654], ["Si", 0.1667, 0.3333, 0.3654], ["Si", 0.3333, 0.6667, 0.3654], ["Si", 0.3333, 0.1667, 0.3654], ["Si", 0.5, 0.5, 0.3654], ["Si", 0.6667, 0.8333, 0.3654], ["Si", 0.5, 1.0, 0.3654], ["Si", 0.6667, 0.3333, 0.3654], ["Si", 0.8333, 0.6667, 0.3654], ["Si", 0.8333, 0.1667, 0.3654], ["C", 0.1667, 0.6667, 0.3521], ["C", 0.3333, 0.0, 0.3521], ["C", 0.1667, 0.1667, 0.3521], ["C", 0.3333, 0.5, 0.3521], ["C", 0.5, 0.8333, 0.3521], ["C", 0.5, 0.3333, 0.3521], ["C", 0.6667, 0.6667, 0.3521], ["C", 0.8333, 0.0, 0.3521], ["C", 0.6667, 0.1667, 0.3521], ["C", 0.8333, 0.5, 0.3521], ["C", 0.0, 0.8333, 0.3521], ["C", 0.0, 0.3333, 0.3521], ["H", 0.1667, 0.6667, 0.3295], ["H", 0.3333, 0.0, 0.3295], ["H", 0.1667, 0.1667, 0.3295], ["H", 0.3333, 0.5, 0.3295], ["H", 0.5, 0.8333, 0.3295], ["H", 0.5, 0.3333, 0.3295], ["H", 0.6667, 0.6667, 0.3295], ["H", 0.8333, 0.0, 0.3295], ["H", 0.6667, 0.1667, 0.3295], ["H", 0.8333, 0.5, 0.3295], ["H", 0.0, 0.8333, 0.3295], ["H", 0.0, 0.3333, 0.3295], ["Si", 0.9985, 0.4953, 0.9988], ["Si", 0.1631, 0.8323, 0.0006], ["Si", 1.0, 0.0014, 0.001], ["Si", 0.1702, 0.3371, 0.0003], ["Si", 0.3361, 0.6699, 0.9987], ["Si", 0.3315, 0.1631, 0.0011], ["Si", 0.5, 0.5019, 0.0022], ["Si", 0.6712, 0.8353, 0.0002], ["Si", 0.4984, 0.9963, 0.9998], ["Si", 0.6653, 0.3329, 0.999], ["Si", 0.8304, 0.6643, 0.9993], ["Si", 0.8363, 0.1642, 0.9992], ["C", 0.1664, 0.6653, 0.0117], ["C", 0.3332, 0.9976, 0.0137], ["C", 0.1674, 0.1685, 0.0133], ["C", 0.334, 0.5033, 0.0135], ["C", 0.502, 0.8327, 0.0129], ["C", 0.499, 0.3322, 0.0131], ["C", 0.6674, 0.6675, 0.0137], ["C", 0.8344, 0.0004, 0.014], ["C", 0.6673, 0.166, 0.0113], ["C", 0.8333, 0.4987, 0.0124], ["C", 0.9966, 0.8319, 0.0132], ["C", 0.0008, 0.3316, 0.0131], ["Si", 0.1667, 0.6661, 0.0524], ["Si", 0.3334, 0.9993, 0.0532], ["Si", 0.1665, 0.1671, 0.0532], ["Si", 0.3331, 0.501, 0.0532], ["Si", 0.5001, 0.8328, 0.0528], ["Si", 0.4999, 0.3328, 0.0531], ["Si", 0.6672, 0.6672, 0.0532], ["Si", 0.8335, 0.0002, 0.0533], ["Si", 0.667, 0.1667, 0.0523], ["Si", 0.8334, 0.4997, 0.0525], ["Si", 0.9987, 0.8326, 0.053], ["Si", 0.9999, 0.3327, 0.0528], ["C", 0.1667, 0.5, 0.0662], ["C", 0.3333, 0.8333, 0.0662], ["C", 0.1667, 1.0, 0.0662], ["C", 0.3333, 0.3333, 0.0662], ["C", 0.5, 0.6667, 0.0662], ["C", 0.5, 0.1667, 0.0662], ["C", 0.6667, 0.5, 0.0662], ["C", 0.8333, 0.8333, 0.0662], ["C", 0.6667, 1.0, 0.0662], ["C", 0.8333, 0.3333, 0.0662], ["C", 0.0, 0.6667, 0.0662], ["C", 0.0, 0.1667, 0.0662], ["Si", 0.1667, 0.5, 0.1061], ["Si", 0.3333, 0.8333, 0.1061], ["Si", 0.1667, 1.0, 0.1061], ["Si", 0.3333, 0.3333, 0.1061], ["Si", 0.5, 0.6667, 0.1061], ["Si", 0.5, 0.1667, 0.1061], ["Si", 0.6667, 0.5, 0.1061], ["Si", 0.8333, 0.8333, 0.1061], ["Si", 0.6667, 1.0, 0.1061], ["Si", 0.8333, 0.3333, 0.1061], ["Si", 0.0, 0.6667, 0.1061], ["Si", 0.0, 0.1667, 0.1061], ["C", 0.1667, 0.6667, 0.1194], ["C", 0.3333, 0.0, 0.1194], ["C", 0.1667, 0.1667, 0.1194], ["C", 0.3333, 0.5, 0.1194], ["C", 0.5, 0.8333, 0.1194], ["C", 0.5, 0.3333, 0.1194], ["C", 0.6667, 0.6667, 0.1194], ["C", 0.8333, 0.0, 0.1194], ["C", 0.6667, 0.1667, 0.1194], ["C", 0.8333, 0.5, 0.1194], ["C", 0.0, 0.8333, 0.1194], ["C", 0.0, 0.3333, 0.1194], ["Si", 0.1667, 0.6667, 0.1592], ["Si", 0.3333, 0.0, 0.1592], ["Si", 0.1667, 0.1667, 0.1592], ["Si", 0.3333, 0.5, 0.1592], ["Si", 0.5, 0.8333, 0.1592], ["Si", 0.5, 0.3333, 0.1592], ["Si", 0.6667, 0.6667, 0.1592], ["Si", 0.8333, 0.0, 0.1592], ["Si", 0.6667, 0.1667, 0.1592], ["Si", 0.8333, 0.5, 0.1592], ["Si", 0.0, 0.8333, 0.1592], ["Si", 0.0, 0.3333, 0.1592], ["C", 1.0, 0.5, 0.1724], ["C", 0.1667, 0.8333, 0.1724], ["C", 0.0, 0.0, 0.1724], ["C", 0.1667, 0.3333, 0.1724], ["C", 0.3333, 0.6667, 0.1724], ["C", 0.3333, 0.1667, 0.1724], ["C", 0.5, 0.5, 0.1724], ["C", 0.6667, 0.8333, 0.1724], ["C", 0.5, 1.0, 0.1724], ["C", 0.6667, 0.3333, 0.1724], ["C", 0.8333, 0.6667, 0.1724], ["C", 0.8333, 0.1667, 0.1724], ["Si", 1.0, 0.5, 0.2123], ["Si", 0.1667, 0.8333, 0.2123], ["Si", 0.0, 0.0, 0.2123], ["Si", 0.1667, 0.3333, 0.2123], ["Si", 0.3333, 0.6667, 0.2123], ["Si", 0.3333, 0.1667, 0.2123], ["Si", 0.5, 0.5, 0.2123], ["Si", 0.6667, 0.8333, 0.2123], ["Si", 0.5, 1.0, 0.2123], ["Si", 0.6667, 0.3333, 0.2123], ["Si", 0.8333, 0.6667, 0.2123], ["Si", 0.8333, 0.1667, 0.2123], ["C", 0.1667, 0.6667, 0.2256], ["C", 0.3333, 0.0, 0.2256], ["C", 0.1667, 0.1667, 0.2256], ["C", 0.3333, 0.5, 0.2256], ["C", 0.5, 0.8333, 0.2256], ["C", 0.5, 0.3333, 0.2256], ["C", 0.6667, 0.6667, 0.2256], ["C", 0.8333, 0.0, 0.2256], ["C", 0.6667, 0.1667, 0.2256], ["C", 0.8333, 0.5, 0.2256], ["C", 0.0, 0.8333, 0.2256], ["C", 0.0, 0.3333, 0.2256], ["H", 0.1667, 0.6667, 0.2481], ["H", 0.3333, 0.0, 0.2481], ["H", 0.1667, 0.1667, 0.2481], ["H", 0.3333, 0.5, 0.2481], ["H", 0.5, 0.8333, 0.2481], ["H", 0.5, 0.3333, 0.2481], ["H", 0.6667, 0.6667, 0.2481], ["H", 0.8333, 0.0, 0.2481], ["H", 0.6667, 0.1667, 0.2481], ["H", 0.8333, 0.5, 0.2481], ["H", 0.0, 0.8333, 0.2481], ["H", 0.0, 0.3333, 0.2481], ["O", 0.7392, 0.5168, 0.9006], ["O", 0.1916, 0.4233, 0.9145], ["O", 0.6475, 0.3304, 0.6115], ["O", 0.7407, 0.7593, 0.716], ["Zr", 0.6591, 0.4937, 0.9407], ["O", 0.5181, 0.5273, 0.6127], ["O", 0.915, 0.1656, 0.6634], ["O", 0.276, 0.533, 0.7518], ["Ta", 0.1912, 0.9992, 0.9405], ["Zr", 0.9708, 0.5554, 0.6912], ["Zr", 0.9356, 0.85, 0.8806], ["O", 0.9246, 0.8027, 0.8029], ["O", 0.4202, 0.855, 0.8853], ["Ta", 0.2448, 0.4958, 0.8302], ["Ta", 0.9397, 0.8358, 0.7133], ["O", 0.7531, 0.8224, 0.9059], ["O", 0.9043, 0.9042, 0.6623], ["O", 0.5789, 0.1317, 0.6676], ["O", 0.319, 0.9494, 0.9223], ["O", 0.62, 0.5384, 0.7592], ["O", 0.5089, 0.3319, 0.6536], ["O", 0.6943, 0.8498, 0.9658], ["O", 0.637, 0.9661, 0.9202], ["O", 0.9945, 0.031, 0.7135], ["Ta", 0.4518, 0.1466, 0.6386], ["O", 0.4632, 0.4401, 0.9183], ["O", 0.452, 0.2808, 0.8655], ["O", 0.1858, 0.3602, 0.9653], ["O", 0.9834, 0.4751, 0.6116], ["O", 0.1529, 0.8427, 0.9666], ["O", 0.6552, 0.3408, 0.9642], ["O", 0.8461, 0.6634, 0.8569], ["Ta", 0.9279, 0.5277, 0.8774], ["O", 0.8212, 0.4918, 0.6594], ["O", 0.1823, 0.8179, 0.8203], ["O", 0.9578, 0.2621, 0.7507], ["O", 0.845, 0.155, 0.6127], ["O", 0.4998, 0.5092, 0.9674], ["O", 0.0681, 0.7418, 0.8848], ["Ta", 0.274, 0.5401, 0.7053], ["O", 0.3478, 0.7623, 0.7082], ["O", 0.6308, 0.8776, 0.6572], ["Ta", 0.0766, 0.7819, 0.7838], ["Ta", 0.6244, 0.4584, 0.8625], ["O", 0.372, 0.4969, 0.8036], ["O", 0.2278, 0.1616, 0.9173], ["O", 0.5536, 0.5952, 0.8686], ["O", 0.4913, 0.0246, 0.6128], ["O", 0.0256, 0.8454, 0.7488], ["O", 0.3736, 0.6787, 0.6133], ["O", 0.808, 0.65, 0.9648], ["O", 0.7158, 0.0669, 0.7131], ["O", 0.9931, 0.901, 0.9223], ["O", 0.2782, 0.0308, 0.6586], ["Ta", 0.3539, 0.5045, 0.9375], ["O", 0.1548, 0.3439, 0.7031], ["O", 0.9306, 0.4182, 0.907], ["O", 0.0395, 0.7835, 0.683], ["Ta", 0.642, 0.1921, 0.7037], ["O", 0.9878, 0.9915, 0.6137], ["Ta", 0.6385, 0.5411, 0.7209], ["Zr", 0.4818, 0.6135, 0.7688], ["O", 0.853, 0.1555, 0.9646], ["O", 0.7694, 0.8598, 0.8524], ["O", 0.4865, 0.0737, 0.7305], ["O", 0.0987, 0.4477, 0.8045], ["O", 0.9375, 0.1337, 0.9162], ["O", 0.6415, 0.5133, 0.8239], ["Zr", 0.9993, 0.3307, 0.937], ["O", 0.8199, 0.6473, 0.6117], ["O", 0.6005, 0.3524, 0.7115], ["O", 0.6424, 0.6251, 0.6596], ["O", 0.6847, 0.836, 0.6108], ["O", 0.1061, 0.5095, 0.6682], ["Zr", 0.935, 0.1826, 0.7118], ["O", 0.35, 0.6755, 0.963], ["O", 0.8464, 0.3341, 0.7019], ["O", 0.3784, 0.5932, 0.6687], ["Ta", 0.4116, 0.8773, 0.7394], ["O", 0.3679, 0.6909, 0.8436], ["Zr", 0.0231, 0.3572, 0.6379], ["O", 0.107, 0.0225, 0.8651], ["Ta", 0.5138, 0.6838, 0.6408], ["O", 0.4519, 0.6879, 0.9169], ["O", 0.7664, 0.3924, 0.8566], ["O", 0.2042, 0.3467, 0.8551], ["Ta", 0.4471, 0.8694, 0.9312], ["O", 0.5232, 0.8163, 0.7576], ["Ta", 0.6803, 0.4972, 0.638], ["Zr", 0.5754, 0.784, 0.8798], ["O", 0.0037, 0.0085, 0.966], ["O", 0.9833, 0.5905, 0.7777], ["Ta", 0.8184, 0.9887, 0.641], ["O", 0.259, 0.8315, 0.7645], ["O", 0.4592, 0.5487, 0.7182], ["O", 0.331, 0.1655, 0.6104], ["O", 0.0996, 0.5541, 0.7225], ["Ta", 0.8425, 0.9653, 0.9372], ["Zr", 0.2398, 0.775, 0.8578], ["Zr", 0.0824, 0.8995, 0.6442], ["O", 0.1604, 0.3401, 0.6129], ["Ta", 0.7513, 0.723, 0.8229], ["O", 0.9936, 0.4723, 0.9648], ["Zr", 0.0665, 0.4601, 0.7626], ["Zr", 0.2493, 0.2181, 0.8782], ["O", 0.488, 0.9757, 0.9655], ["O", 0.8474, 0.6032, 0.718], ["O", 0.1478, 0.8293, 0.6126], ["O", 0.0949, 0.5535, 0.8564], ["O", 0.6276, 0.743, 0.7997], ["O", 0.3163, 0.144, 0.9669]]}, "definitions": "The barrier for holes is the channel's valence edge less the insulator's, and that for electrons is the insulator's conduction edge less the channel's. By our own rule, the glass's valence edge passes over one filled level for every 20 anions, which in oxides usually puts it 0.2 to 0.7 eV under the highest, and with nitrogen can put it further. Its conduction edge passes over up to as many empty levels that are spread over fewer than ten atoms.", "run_times": ["r²SCAN and HSE06 on the channel's crystal (8 atoms): 8 s on 16 vCPUs (Intel Xeon).", "melt, quench and vibrations of the glass with PET-MAD, 6 runs (99 atoms): 1,758 to 2,033 s each on 4 vCPUs (AMD EPYC).", "r²SCAN relaxation of the glass in the DFT code, 6 runs (99 atoms): 160 to 727 s each on 16 vCPUs (AMD EPYC, Intel Xeon).", "levels of the glass in the DFT code, once with HSE06 and twice with dielectric-dependent PBE0, 6 runs (99 atoms): 276 to 419 s each on 16 vCPUs (AMD EPYC, Intel Xeon).", "melt and quench of the insulator on the channel with PET-MAD, 10 runs (279 atoms): 811 to 1,523 s each on 16 vCPUs (AMD EPYC).", "r²SCAN relaxation of the stack in the DFT code, 10 runs (375 atoms): 249 to 514 s each on 16 vCPUs (Intel Xeon)."]}